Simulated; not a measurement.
{"formula": "Mn3Nb6O11", "space_group": "P-3m1", "property": "surface energy and band edges", "of": {"face": "(0 1 -1 1)", "terminations": ["O, with Nb4O3 at 0.13 Å beneath it as cut", "Mn, with NbO2 at 1.00 Å beneath it as cut"]}, "method": {"name": "r²SCAN+U (U = 1.7 eV on Mn) on a slab, with HSE06 for the band edges that are marked so", "program": "dft"}, "notes": ["The slab's two sides differ, so its energy and stress are their means, and any pair of numbers is in the order of the terminations.", "With a U, the d or f electrons at a face may have several states, and no other was sought.", "The slab is bare and stoichiometric. A learned potential (PET-OMat) chose its cut and starting positions, from which r²SCAN+U relaxed it, with its middle held.", "The remaining notes are on the crystal's structure and ground state.", "In our tests on oxides of divalent Mn or Ni, the gap in r²SCAN with a U was mostly too narrow, by up to 1.8 eV.", "r²SCAN+U can choose the wrong magnetic order, or give one to a crystal that really has none."], "caution": "Some of these results are doubtful; see the notes after them.", "structure": {"cell": {"a": 6.086, "c": 7.646}, "sites": [["Mn", "1a", 0, 0, 0], ["Mn", "2d", "1/3", "2/3", 0.0697], ["Nb", "6i", 0.1543, 0.8457, 0.6486], ["O", "2d", "1/3", "2/3", 0.8029], ["O", "3f", 0.5, 0, 0.5], ["O", "6i", 0.1566, 0.8434, 0.1841]], "relaxed_in": "r²SCAN+U (U = 1.7 eV on Mn)", "starting_structure": "a calculated one from the Materials Project", "slab": {"atoms": 200, "thickness_A": 21.7, "surface_cell": {"a": 6.09, "b": 18.57, "gamma": 90.0}}}, "values": {"mean_surface_energy_J_per_m2": null, "ionisation_energy_eV": null, "electron_affinity_eV": null}, "ground_state": {"method": "r²SCAN+U", "program": "dft", "energy_above_hull_meV_per_atom": 0, "magnetic_order": "antiferromagnetic", "kind_of_order_is_decided_in_this_method": false}, "notes_on_the_results": {"notes": ["The slab, or the cell that it's set against, may not have kept the crystal's state of spins and orbitals, since the slab has under a quarter of that cell's gap. So its figures are unreliable, and none is given as a value.", "The cut breaks 8.8 Nb–O (2.08 to 2.23 Å), 7.1 Nb–Nb (2.79 to 2.82 Å) and 5.3 Mn–O (2.04 to 2.17 Å) bonds per nm², for the two new faces together.", "The remaining notes are on the crystal's structure and ground state.", "The lowest calculated mixture of competing phases rests on the fitted energy of Mn, with which that metal's compounds are usually off by 0.1 eV for each of its atoms, and seldom by over 0.3. Alloys and other metal-rich compounds of Mn are left out in r²SCAN+U, and one of them might lower the mixture.", "The magnetic order is undecided, since the lowest states are too close to rank with confidence.", "The gap depends on the order: in r²SCAN+U and on the same k-points, another state, with a net moment of 5.0 μB per formula unit, has a gap that is 0.11 eV narrower."], "on_the_method": {"known_error": "None applies, since it gives no value."}}, "run_times": {"this_property": ["The learned potential PET-OMat, first guess at the structure, which DFT may not use (40 atoms): 11 s on 4 vCPUs (AMD EPYC).", "The learned potential PET-OMat, screening and relaxations of candidate slabs, 5 runs: from 10 s (at most 96 atoms) to 18 min (at most 200 atoms, 10 faces) on 16 vCPUs (AMD EPYC), summing to 30 min.", "r²SCAN+U single point, 16 runs (spin-polarised): from 14 s (40 atoms, 75 k-points) to 18 min (120 atoms, 27 k-points, cell with vacuum) on 16 vCPUs (AMD EPYC), summing to 77 min.", "r²SCAN+U single point, 3 runs (200 atoms, spin-polarised, cell with vacuum): from 17 min (10 k-points) to 24 min (27 k-points) on 32 vCPUs (AMD EPYC), summing to 63 min.", "r²SCAN+U single point, 5 runs (spin-polarised): from 44 s (40 atoms, 405 k-points) to 8.7 min (80 atoms, 270 k-points) on 16 vCPUs, summing to 19 min.", "r²SCAN+U single point, 2 runs (40 atoms, spin-polarised): 2.3 min (70 k-points) and 9.0 min (81 k-points, cell with vacuum) on 4 vCPUs (Intel Xeon).", "r²SCAN+U relaxation in a fixed cell, 2 runs (spin-polarised, cell with vacuum, 6 steps): 65 s (40 atoms, 16 k-points) and 1.8 min (80 atoms, 12 k-points) on 16 vCPUs.", "r²SCAN+U relaxation in a fixed cell, 2 runs (spin-polarised, cell with vacuum): 7 s (40 atoms, 36 k-points, 7 steps) and 10 s (80 atoms, 24 k-points, 5 steps) on one H100 GPU.", "r²SCAN+U relaxation in a fixed cell, 6 runs (spin-polarised, cell with vacuum): from 2.7 min (80 atoms, 36 k-points, 6 steps) to 12 min (120 atoms, 8 k-points, 8 steps) on 16 vCPUs (AMD EPYC), summing to 45 min.", "r²SCAN+U relaxation in a fixed cell (200 atoms, 12 k-points, spin-polarised, cell with vacuum, 7 steps): 18 min on 32 vCPUs (AMD EPYC).", "r²SCAN+U single point with band energies, 4 runs (spin-polarised): from 13 s (40 atoms, 36 k-points, bands at 1 k-point) to 6.9 min (120 atoms, 10 k-points, bands at 14 k-points, cell with vacuum) on 16 vCPUs (AMD EPYC), summing to 12 min.", "HSE06 single point with band energies (40 atoms, 36 k-points, bands at 1 k-point, spin-polarised): 84 s on 32 vCPUs (AMD EPYC).", "HSE06 single point, 2 runs (spin-polarised, cell with vacuum): 5.2 min (40 atoms, 16 k-points) and 16 min (80 atoms, 6 k-points) on 16 vCPUs (AMD EPYC).", "HSE06 single point, 2 runs (8 k-points, spin-polarised, cell with vacuum): 8.9 min (80 atoms) and 39 min (120 atoms) on 32 vCPUs.", "Together these used 126 vCPU-hours and 17 s of an H100.", "These runs were for 6 cuts of its faces together."]}}